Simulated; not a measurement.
{"material": "amorphous Ti₅₁Al₄₉ oxide", "nominal_atomic_percent": {"Al": 17.79, "O": 63.7, "Ti": 18.51}, "how_its_cells_were_made": "The learned potential PET-MAD-S 1.6 cooled 6 melts of about 101 atoms (starting temperature 3100 to 3300 K) at 67 to 73 K/ps, with its pressure corrected to DFT's, to 45% of their starting temperature, and then to 300 K in a few ps. VASP, in r²SCAN+rVV10 without spin, then relaxed each glass's atoms and volume at 0 K. Springs kept the hot anions from pairing. So fast a quench leaves more disorder than a real glass has, and the composition may really crystallise or unmix.", "cell": "Number 4 of 6. One cell's values scatter about the glass's.", "atoms_in_the_cell": {"Al": 18, "O": 65, "Ti": 19}, "structure": {"method": "A learned potential's quench, last relaxed in r²SCAN+rVV10 by our DFT code.", "cubic_cell_side_angstrom": 10.363, "positions_angstrom": {"Al": [[9.17, 6.99, 6.08], [2.73, 0.26, 2.36], [5.26, 1.08, 5.43], [0.83, 4.09, 2.12], [4.46, 8.88, 7.29], [2.53, 0.81, 5.95], [0.72, 0.07, 7.99], [6.32, 5.69, 1.05], [8.39, 0.69, 2.79], [4.64, 6.94, 4.82], [0.76, 1.4, 0.82], [4.04, 7.54, 1.8], [3.58, 4.73, 3.11], [5.51, 0.44, 9.48], [7.91, 2.59, 5.21], [0.09, 5.22, 8.09], [8.94, 4.04, 0.32], [6.36, 8.13, 9.97]], "O": [[0.54, 7.48, 5.79], [5.33, 7.63, 6.42], [0.91, 8.92, 8.93], [10.36, 4.97, 6.26], [5.4, 6.89, 8.92], [3.04, 7.31, 0.32], [9.72, 7.96, 0.9], [2.51, 4.34, 1.79], [4.79, 3.56, 2.49], [6.22, 7.53, 4.16], [0.27, 1.21, 9.41], [3.8, 10.16, 9.63], [1.02, 7.98, 3.17], [9.94, 0.82, 2.09], [6.18, 9.83, 0.49], [5.77, 9.37, 8.38], [1.71, 6.04, 8.33], [10.25, 5.58, 2.09], [4.24, 5.23, 7.53], [4.78, 5.01, 0.28], [8.17, 2.78, 6.91], [2.44, 3.6, 6.98], [2.39, 2.14, 0.05], [9.37, 0.29, 7.49], [8.21, 2.88, 9.57], [6.76, 0.17, 6.06], [6.69, 4.67, 8.43], [8.03, 9.4, 3.21], [7.96, 4.04, 4.15], [8.23, 8.57, 6.13], [1.74, 1.82, 2.42], [5.2, 2.27, 9.8], [3.92, 6.44, 3.17], [9.64, 5.34, 9.7], [3.7, 2.07, 5.23], [7.43, 4.14, 1.23], [2.81, 4.52, 4.69], [5.57, 10.23, 3.99], [3.14, 8.04, 8.14], [1.7, 10.1, 0.96], [7.95, 8.55, 9.01], [6.97, 1.53, 2.18], [5.31, 5.26, 5.33], [5.33, 2.65, 7.01], [3.12, 7.77, 5.24], [1.42, 9.64, 6.46], [0.44, 3.51, 3.77], [10.33, 3.14, 0.93], [0.19, 3.41, 8.27], [7.62, 6.01, 6.29], [3.86, 9.21, 2.25], [7.54, 6.59, 0.08], [5.63, 7.39, 1.14], [4.19, 1.25, 1.81], [1.01, 1.93, 5.57], [6.38, 5.42, 2.84], [6.27, 2.38, 4.58], [8.84, 6.8, 4.18], [2.01, 0.06, 4.1], [4.09, 10.29, 6.31], [2.16, 1.18, 7.74], [8.95, 1.46, 4.31], [7.11, 1.01, 8.57], [2.97, 4.15, 9.45], [9.78, 6.95, 7.85]], "Ti": [[4.09, 3.77, 6.1], [5.95, 6.02, 7.32], [9.14, 2.04, 8.31], [1.38, 7.69, 7.52], [6.47, 2.93, 8.45], [6.59, 3.37, 2.84], [9.07, 7.21, 9.76], [3.85, 3.25, 0.58], [1.66, 8.6, 4.77], [1.87, 2.7, 8.71], [7.65, 9.79, 7.56], [7.03, 9.09, 4.68], [1.2, 3.85, 5.52], [2.53, 9.04, 10.05], [0.51, 1.59, 3.77], [3.67, 5.93, 9.21], [9.88, 7.22, 2.57], [5.49, 0.12, 2.13], [7.27, 5.79, 4.39]]}}, "density": {"method": "The volume that VASP's r²SCAN+rVV10 gave after the learned potential's quench.", "known_error": "It was 4% from the measured density (root mean square) in 45 oxide glasses and dense films.", "g_per_cm3": 3.63}, "thermal_conductivity": {"method": "Calculated by the harmonic theory of Allen and Feldman, in r²SCAN+rVV10 without spin, by our plane-wave PAW DFT code. That relaxed the cell's atoms again at its volume, to 0.003 eV/Å, and found its force constants by perturbation theory, at 500 eV and Γ. They were interpolated to 4×4×4 wavevectors, with the long-ranged forces of the Born charges. A mode's diffusivity sums its couplings to the others by the heat flux, and we gave that sum's delta function a Gaussian's standard deviation of 1.4 meV, which is four spacings of the lower half of the modes. The modes have Bose–Einstein statistics, and the structure is frozen at every temperature. Anharmonicity, the long free paths of sound waves, any electrons' heat and a film's interfaces are left out.", "known_error": "It usually reads low, and it failed its check on films. For about 55 bulk oxide glasses at room temperature, it gave a median 0.8 of the measured value, and 0.65 to 1.1 for eight in ten. About a quarter of those were measured as diffusivities, which we multiplied by our own heat capacities. For 19 oxide and nitride films the median was 0.8 too, but that range was 0.5 to 1.6, and it predicted the changes between one laboratory's films no better than assuming none. In–Zn and In–Ga–Zn oxides read 0.45 to 0.75, and no oxide of Hf or Zr could be checked. Other temperatures are nearly unchecked, and the cold values can be much lower still, as Si₃N₄'s was at 100 K.", "at_300_k_w_per_m_k": 1.33, "along_x_y_and_z_at_300_k_w_per_m_k": [1.28, 1.39, 1.33], "by_temperature_w_per_m_k": {"100 K": 0.538, "150 K": 0.829, "200 K": 1.05, "250 K": 1.21, "300 K": 1.33, "400 K": 1.48, "500 K": 1.57, "600 K": 1.62}}, "dielectric_response": {"method": "Perturbation theory in r²SCAN+rVV10 by our DFT code, on a shifted 2×2×2 mesh, with the ions' part from the harmonic modes at Γ. One soft mode can dominate that part in a cell.", "known_error": "These weren't themselves checked against measurements. In 356 oxide cells both constants were a median 2% above those of a method in VASP, whose static constant erred by about 25% against measured oxides. That one was 1.6 to 1.8 times too high for five of nine films with much La or Zr, and only 0.4 to 0.6 of the four highest measured constants, those of Nb₂O₅, SrTa₂O₆, LaLuO₃ and a bismuth borate.", "electronic_dielectric_constant": 4.26, "static_dielectric_constant": 16.5, "mean_born_charges_e": {"Al": 3.15, "O": -2.23, "Ti": 4.64}}, "run_times": ["r²SCAN+rVV10 relaxation, perturbation theory with a field and Allen–Feldman sums in our DFT code (102 atoms): 564 s on 16 vCPUs (AMD EPYC)."]}